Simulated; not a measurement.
{"formula": "Y2Ni3RuP4", "space_group": "P-4m2", "property": "relaxed structure and formation energy", "method": {"name": "r²SCAN", "program": "dft", "known_error": "On magnetic metals in our tests, it missed measured formation enthalpies by 0.08 eV per atom and volumes by 2% on average. Its competing phases and elements may have used any of our builds. Put on one zero, their energies agreed within 0.13 meV per atom in nine of ten, but about one magnetic run in fifty ended in another state."}, "notes": ["A learned potential took the relaxation's first steps, and DFT finished it. No distortion of lower symmetry was looked for, except any that an order of spins or orbitals brings, so the crystal may be unstable against one.", "The hull is built from a list of measured and predicted phases of these elements, in the same method. Most of those were relaxed by a learned potential and then loosely by DFT, which in a few left the potential's cell as it was.", "In our tests the cohesive energies of 22 transition metals missed by 0.4 eV per atom on average, and a compound carries its elements' errors in proportion.", "The states at the Fermi level are averaged over about 0.1 eV.", "A label such as Ni1 counts that element's sites, in the structure's order.", "Our list of phases has no other structure of this formula, so none was compared."], "caution": "Some of these results are doubtful; see the notes after them.", "structure": {"cell": {"a": 3.971, "c": 9.217}, "sites": [["Y", "2g", 0, 0.5, 0.2603], ["Ni", "1a", 0, 0, 0], ["Ni", "2g", 0, 0.5, 0.6154], ["Ru", "1b", 0.5, 0.5, 0], ["P", "1c", 0.5, 0.5, 0.5], ["P", "1d", 0, 0, 0.5], ["P", "2g", 0, 0.5, 0.8613]], "relaxed_in": "r²SCAN", "before_relaxation": {"source": "a calculated one from the Alexandria database", "space_group": "P-4m2", "cell": {"a": 3.982, "c": 9.317}, "sites": [["Y", "2g", 0, 0.5, 0.2602], ["Ni", "1a", 0, 0, 0], ["Ni", "2g", 0, 0.5, 0.6173], ["Ru", "1b", 0.5, 0.5, 0], ["P", "1c", 0.5, 0.5, 0.5], ["P", "1d", 0, 0, 0.5], ["P", "2g", 0, 0.5, 0.8607]]}}, "values": {"formation_energy_eV_per_atom": -1.044, "energy_above_hull_meV_per_atom": 64, "cohesive_energy_eV_per_atom": 5.25, "band_gap_eV": 0.0, "states_at_fermi_level_per_eV_per_atom": 0.22, "unenhanced_sommerfeld_coefficient_mJ_per_K2_per_mol_of_atoms": 0.51, "density_g_per_cm3": 6.61, "volume_Å3_per_atom": 14.54, "magnetic_order": "ferromagnetic", "kind_of_order_is_decided_in_this_method": false, "net_moment_μB_per_formula_unit": 0.52, "dimensions_of_bonding": 3, "is_polar": false, "nearest_neighbours_Å": {"Ni–P": 2.25, "Ru–P": 2.36, "Y–P": 2.97}, "neighbours": {"Y": "8 P (4 at 2.97 and 4 at 3.02 Å), 6 Ni (4 at 3.03 and 2 at 3.11 Å) and 2 Ru at 3.11 Å [1 more P at 3.68 Å]", "Ni1": "4 P at 2.36 Å, 4 Ru at 2.81 Å and 4 Y at 3.11 Å [NiP₄ tetrahedron, angles 107 to 114°]", "Ni2": "5 P (4 at 2.25 and 1 at 2.27 Å) and 4 Y at 3.03 Å [distorted NiP₅ square pyramid]", "Ru": "4 P at 2.36 Å, 4 Ni at 2.81 Å and 4 Y at 3.11 Å [RuP₄ tetrahedron, angles 107 to 114°]", "P1 and P2": "4 Ni at 2.25 Å and 4 Y at 2.97 Å", "P3": "3 Ni (1 at 2.27 and 2 at 2.36 Å), 2 Ru at 2.36 Å and 4 Y at 3.02 Å"}, "shortest_distances_of_other_pairs_Å": {"Ni–Ni": 3.52, "Y–Y": 3.97, "Ru–Ru": 3.97}, "lowest_mixture_of_other_formulas": [{"formula": "Y6Ni20P13", "space_group": "P-6", "share_of_atoms": 0.585, "formation_energy_eV_per_atom": -0.968, "structure_is_from": "the Materials Project"}, {"formula": "YRu2P2", "space_group": "I4/mmm", "share_of_atoms": 0.175, "formation_energy_eV_per_atom": -1.133, "structure_is_from": "the Materials Project"}, {"formula": "YP", "space_group": "Fm-3m", "share_of_atoms": 0.15, "formation_energy_eV_per_atom": -1.872, "structure_is_from": "the Materials Project"}, {"formula": "RuP2", "space_group": "Pnnm", "share_of_atoms": 0.09, "formation_energy_eV_per_atom": -0.69, "structure_is_from": "the Materials Project"}], "energy_above_that_mixture_meV_per_atom": 64}, "notes_on_the_results": {"notes": ["Another state ties with parallel spins, which are shown by convention.", "Through its 8 P, Y shares faces with 4 Y and 5 Ni, edges with 4 Y, 2 Ni and 2 Ru, and corners with 4 Y, 8 Ni and 4 Ru. Through its 4 P, Ni1 shares edges with 4 Y and 4 Ru, and corners with 8 Y and 8 Ni (Ni–P–Ni 114 to 123°). Through its 5 P, Ni2 shares faces with 5 Y, edges with 4 Ni, and corners with 4 Y, 6 Ni (Ni–P–Ni 123 to 124°) and 2 Ru. Through its 4 P, Ru shares edges with 4 Y and 4 Ni, and corners with 8 Y, 4 Ni and 4 Ru (Ru–P–Ru 114°).", "The formation energy is relative to hcp Y (ferromagnetic in r²SCAN, unlike the real metal; the moments lower that metal by about 40 meV per Y atom), ferromagnetic fcc Ni, hcp Ru and black P (measured enthalpies usually start from red P or else from white P, which lies higher).", "The magnetic order is undecided, since the lowest states are too close to rank with confidence. DFT often gives a metal weak moments that the real one lacks, so this one's may not be real.", "Its electrons could fill whole bands, but these overlap the next by at least 1.27 eV."]}, "run_times": {"relaxation_and_ground_state": ["The learned potential PET-OMat, first guess at the structure, which DFT may not use (10 atoms): 11 s on 4 vCPUs (AMD EPYC).", "r²SCAN single point, 6 runs (10 atoms): from 11 s (256 k-points, light settings) to 40 s (588 k-points, spin-polarised) on 4 vCPUs (AMD EPYC), summing to 2.0 min.", "r²SCAN single point, 9 runs (spin-polarised): from 15 s (20 atoms, 128 k-points, light settings) to 39 s (40 atoms, 64 k-points, light settings) on 16 vCPUs (AMD EPYC), summing to 3.5 min.", "r²SCAN relaxation, 4 runs (spin-polarised): from 18 s (10 atoms, 256 k-points, 6 steps) to 35 s (20 atoms, 324 k-points, 5 steps) on 16 vCPUs (AMD EPYC), summing to 1.7 min.", "r²SCAN single point, 2 runs (20 atoms, 128 k-points, spin-polarised, light settings): 55 to 76 s each on 16 vCPUs.", "r²SCAN single point with band energies (10 atoms, 648 k-points, bands at 160 k-points, spin-polarised): 25 s on 16 vCPUs (AMD EPYC).", "Together these used 2.2 vCPU-hours."]}}